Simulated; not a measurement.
{"formula": "CuAuSn2Se4", "space_group": "Fmm2", "property": "optical response and colour of a metal", "method": {"name": "r²SCAN+rVV10", "program": "dft", "known_error": "In our tests on 21 metals, its reflectance near 633 nm missed the measured one by 4 percentage points in the median, but by 19 to 28 in copper, TiN and AuAl₂, and in an earlier test by 38 in VN."}, "notes": ["The spectrum is that of independent particles, without local fields or spin–orbit coupling. The free electrons' damping isn't calculated, but taken as 0.1 eV. The transitions between bands are smeared by 0.1 eV, and their lifetimes, which would smooth peaks and dips, are left out.", "A reflectance is a flat surface's at normal incidence, and the colour is that of its mirror reflection in daylight. They and ε are means over polarisations. The film is free-standing and has that mean ε, and the sunlight is AM1.5G. The sphere is far smaller than the wavelength, and a value for a range is a mean over photon energy. The dip is the lowest clear local minimum from 390 to 750 nm, and its place is only rough.", "The lowest plasmon is taken as the first energy at which ε₁ rises through zero with an ε₂ under 2, or under 5 if that zero is sharp. The strongest peak of energy loss can lie far higher. Over 8 eV ε₁ often grazes zero, so the plasmon can be many eV wide, and another zero could have counted. Its energy hasn't been tested against measurement."], "caution": "The crystal's structure or ground state is in some doubt; see the notes after the results.", "structure": {"cell": {"a": 8.406, "b": 10.779, "c": 8.645}, "sites": [["Cu", "4a", 0, 0, 0], ["Au", "4a", 0, 0, 0.3273], ["Sn", "8b", 0.25, 0.25, 0.2187], ["Se", "8c", 0, 0.2227, 0.0198], ["Se", "8d", 0.2132, 0, 0.7948]], "relaxed_in": "r²SCAN+rVV10", "starting_structure": "a calculated one from the Alexandria database"}, "values": {"unscreened_plasma_energy_of_free_electrons_eV": 2.73, "least_unscreened_plasma_energy_over_polarisations_eV": 1.91, "polarisation_of_plasmon_and_onset": "along b", "lowest_plasmon_eV": 15.92, "interband_onset_eV": null, "reflectance_percent": {"450 nm": 35, "550 nm": 39, "633 nm": 37, "650 nm": 39}, "permittivity_at_633_nm": {"ε1": 8.9, "ε2": 5.0}, "dip_in_reflectance": {"wavelength_nm": 430, "reflectance_percent": 34}, "interband_ε2": {"0.5 eV": 66, "0.75 eV": 26, "1 eV": 10, "1.25 eV": 4.5, "1.5 eV": 3.7, "2 eV": 5.3, "3 eV": 9.9, "5 eV": 9.8}, "colour_CIELAB": {"L*": 68, "a*": -4, "b*": 2, "C*": 5}, "sunlight_absorbed_by_an_opaque_piece_percent": 57, "daylight_through_a_10_nm_film_percent": 42, "width_of_hyperbolic_range_eV": 0.7, "absorption_of_a_small_sphere_in_water_um2_per_um3": {"400 to 700 nm": 16, "700 to 1350 nm": 5.8}, "mean_interband_ε2_from_800_to_2500_nm": 18}, "ground_state": {"method": "r²SCAN+rVV10", "program": "dft", "energy_above_hull_meV_per_atom": 136, "magnetic_order": "none"}, "notes_on_the_results": {"notes": ["The free electrons' plasma energy is 2.73 eV (1.9 along a, 3.9 along b and 1.9 along c). The plasmon is given for light polarised along b, where the crystal conducts best. That polarisation's ε₁ first rises through zero at 0.28 eV, but with an ε₂ of 199 that is too damped to count as a plasmon. The lowest zero that is sharp, or has little loss, is the plasmon at 15.92 eV.", "Up to 8 eV, the mean ε₂ of the transitions between bands has local peaks of 78 at 0.4 eV and 12 at 4.6 eV. For light polarised along b, the ε₂ of the transitions between bands is already over 1 at 0.3 eV, the lowest energy that is looked at, so no onset is given. A clear window, in which it stays under 1 just above the plasmon, is looked for only where the plasmon lies under 5 eV.", "At 633 nm, by axis, ε is 17 + 6.2i along a, −1.8 + 4.4i along b and 12 + 4.2i along c. Depending on the polarisation, it reflects 39% along a, 41% along b and 32% along c, a contrast of 9 points.", "Between 0.5 and 5 eV, a small sphere of it in water absorbs with its most prominent peak at 1.89 eV, where its cross-section for each volume is 17 μm² per μm³ and ε is −3.2 + 4.4i for the polarisation that absorbs most. By 5 eV that cross-section has risen further, to 50. The sphere's plasmon needs ε₁ near −3.5 and a small ε₂.", "From 1.11 eV to 1.81 eV the crystal is hyperbolic: ε₁ is negative for one polarisation and positive for another, and in both larger in size than ε₂. The loss matters least at 1.29 eV, where ε is 8.3 + 3.2i along a, −20 + 7.4i along b and 6.2 + 3.6i along c. Its lower end is set by the positive ε₁, and just beyond it ε is 4.1 + 4.3i along a. Its upper end is set by the negative ε₁, and just beyond it ε is −4.6 + 4.6i along b.", "The remaining notes are on the crystal's structure and ground state.", "The crystal's relaxation moved far from the starting structure."]}, "run_times": {"this_property": ["r²SCAN+rVV10 single point with independent-particle optics (8 atoms, 7×7×7 k-mesh, 121 bands, k·p interpolation between the k-points): 2.1 min on 4 vCPUs (AMD EPYC)."]}}